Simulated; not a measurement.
{"material": "amorphous Si₅₂La₂₉Zr₁₉ oxynitride with 35% N", "nominal_atomic_percent": {"La": 11.25, "N": 21.43, "O": 39.79, "Si": 20.17, "Zr": 7.37}, "how_its_cells_were_made": "The learned potential PET-MAD-S 1.6 cooled 6 melts of about 98 atoms (starting temperature 3700 to 4100 K) at 81 to 91 K/ps, with its pressure corrected to DFT's, to 45% of their starting temperature, and then to 300 K in a few ps. VASP, in r²SCAN+rVV10 without spin, then relaxed each glass's atoms and volume at 0 K. Springs kept the hot anions from pairing. So fast a quench leaves more disorder than a real glass has, and the composition may really crystallise or unmix.", "cells": 6, "density": {"method": "The volume that VASP's r²SCAN+rVV10 gave after the learned potential's quench.", "known_error": "It was 4% from the measured density (root mean square) in 45 oxide glasses and dense films.", "g_per_cm3": 4.6}, "thermal_conductivity": {"method": "Calculated by the harmonic theory of Allen and Feldman, in r²SCAN+rVV10 without spin, by our plane-wave PAW DFT code. That relaxed each cell's atoms again at its volume, to 0.003 eV/Å, and found its force constants by perturbation theory, at 500 eV and Γ. They were interpolated to 4×4×4 wavevectors, with the long-ranged forces of the Born charges. A mode's diffusivity sums its couplings to the others by the heat flux, and we gave that sum's delta function a Gaussian's standard deviation of 1.3 to 1.4 meV, which is four spacings of the lower half of the modes. The modes have Bose–Einstein statistics, and the structure is frozen at every temperature. Anharmonicity, the long free paths of sound waves, any electrons' heat and a film's interfaces are left out.", "known_error": "It usually reads low, and it failed its check on films. For about 55 bulk oxide glasses at room temperature, it gave a median 0.8 of the measured value, and 0.65 to 1.1 for eight in ten. About a quarter of those were measured as diffusivities, which we multiplied by our own heat capacities. For 19 oxide and nitride films the median was 0.8 too, but that range was 0.5 to 1.6, and it predicted the changes between one laboratory's films no better than assuming none. In–Zn and In–Ga–Zn oxides read 0.45 to 0.75, and no oxide of Hf or Zr could be checked. Other temperatures are nearly unchecked, and the cold values can be much lower still, as Si₃N₄'s was at 100 K.", "numerical_tests": "In tests on three to fourteen oxide cells each, other k-points, a higher cutoff or HSE06 moved the value at 300 K by under 2%. Twice the atoms moved Al₂O₃'s by 2%, and SiO₂'s by −1 ± 8%. VASP's force constants, with our own sum, agreed within 3% in two cells.", "at_300_k_w_per_m_k": 0.725, "its_standard_error_over_the_cells": 0.01, "by_cell_at_300_k_w_per_m_k": {"1": 0.76, "2": 0.698, "3": 0.727, "4": 0.725, "5": 0.743, "6": 0.695}, "thermal_diffusivity_at_300_k_mm2_per_s": 0.348, "by_temperature_w_per_m_k": {"100 K": 0.363, "150 K": 0.501, "200 K": 0.6, "250 K": 0.672, "300 K": 0.725, "400 K": 0.795, "500 K": 0.836, "600 K": 0.862}}, "minimum_thermal_conductivity": {"method": "Cahill and Pohl's formula, for comparison, with the speeds of sound from Voigt's averages of VASP's r²SCAN+rVV10 elastic constants. For those a learned potential proposed how the ions follow a strain.", "known_error": "For about 75 oxides and nitrides, the value at 300 K was a median 1.0 times the measured one, and 0.7 to 1.6 for eight in ten. Such cells' Young's moduli average about a fifth under the measured ones, so the speeds are probably a tenth low.", "longitudinal_and_transverse_speeds_km_per_s": [5.81, 3.09], "at_300_k_w_per_m_k": 1.0, "at_high_temperature_w_per_m_k": 1.2}, "thermodynamics": {"method": "Our harmonic sums over the same r²SCAN+rVV10 modes of our DFT code, at constant volume.", "known_error": "They weren't checked against measurements. They leave out anharmonicity, expansion, the glass transition and the configurational entropy.", "heat_capacity_j_per_g_k": {"100 K": 0.181, "150 K": 0.272, "200 K": 0.346, "250 K": 0.405, "300 K": 0.453, "400 K": 0.519, "500 K": 0.562, "600 K": 0.589}, "vibrational_entropy_at_300_k_j_per_k_and_mole_of_atoms": 17.3, "zero_point_energy_mev_per_atom": 84.7}, "vibrations": {"method": "Our sums over the same harmonic r²SCAN+rVV10 modes and Allen–Feldman diffusivities of our DFT code, with the cells pooled. A participation ratio is 1 where all atoms share a mode's energy equally.", "known_error": "They weren't checked against measurements. In four cells of various glasses, VASP's wavenumbers agreed within about 5 cm⁻¹ (root mean square). So small a cell describes the lowest band poorly, and overstates a localised mode's participation ratio.", "columns": ["per cent of the modes", "their mean diffusivity in mm²/s", "per cent of the conductivity at 300 K", "their mean participation ratio at Γ", "per cent of the infrared intensity at Γ, by the Born charges of every cell"], "by_wavenumber_per_cm": {"0 to 100": [8.1, 0.588, 20.1, 0.15, 1.2], "100 to 200": [16.0, 0.414, 26.9, 0.31, 6.1], "200 to 300": [14.0, 0.335, 17.7, 0.4, 7.3], "300 to 400": [12.6, 0.313, 13.3, 0.39, 8.3], "400 to 500": [11.8, 0.296, 10.2, 0.39, 12.2], "500 to 600": [8.7, 0.273, 5.9, 0.32, 9.9], "600 to 700": [5.6, 0.18, 2.0, 0.22, 6.1], "700 to 800": [5.2, 0.143, 1.2, 0.18, 9.0], "800 to 900": [6.4, 0.141, 1.1, 0.14, 15.2], "900 to 1000": [6.3, 0.177, 1.1, 0.13, 13.8], "1000 to 1100": [3.8, 0.176, 0.5, 0.09, 7.7], "1100 to 1200": [1.2, 0.064, 0.0, 0.03, 2.4], "1200 to 1300": [0.4, 0.038, 0.0, 0.02, 0.9]}}, "dielectric_response": {"method": "Perturbation theory in r²SCAN+rVV10 by our DFT code, on a shifted 2×2×2 mesh, with the ions' part from the harmonic modes at Γ. One soft mode can dominate that part in a cell, so these are medians over every cell.", "known_error": "These weren't themselves checked against measurements. In 356 oxide cells both constants were a median 2% above those of a method in VASP, whose static constant erred by about 25% against measured oxides. That one was 1.6 to 1.8 times too high for five of nine films with much La or Zr, and only 0.4 to 0.6 of the four highest measured constants, those of Nb₂O₅, SrTa₂O₆, LaLuO₃ and a bismuth borate.", "electronic_dielectric_constant": 4.09, "static_dielectric_constant": 15.6, "mean_born_charges_e": {"La": 4.14, "N": -2.65, "O": -2.24, "Si": 3.23, "Zr": 4.59}}, "run_times": ["r²SCAN+rVV10 relaxation, perturbation theory with a field and Allen–Feldman sums in our DFT code, 6 runs (98 atoms): 430 to 534 s each on 16 vCPUs (AMD EPYC)."]}